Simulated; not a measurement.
{"formula": "La2ScRhPd2Sn3", "space_group": "Amm2", "property": "plasma frequency and Fermi velocity", "method": {"name": "r²SCAN", "program": "The DFT code and BoltzTraP2 26.3.1", "known_error": "In our tests on 28 metals, its plasma frequencies missed the measured ones by 13% in the median and were mostly too high, most of all in the magnets Fe and FeSn, at 1.7 and 2.6 times the measured."}, "notes": ["BoltzTraP2 interpolated the bands from 175 irreducible k-points. The sums over the Fermi surface are at 300 K, without spin–orbit coupling. The plasma frequency is Drude's, unscreened. All electrons are taken to have one mean free path λ, which isn't calculated. Correlations that make electrons heavier are left out."], "values": {"plasma_frequency_eV": 2.79, "rms_fermi_velocity_1e5_m_per_s": 3.98, "resistivity_times_mean_free_path_1e-16_ohm_m2": 26.3, "lowest_plasma_frequency_eV": 2.34, "highest_plasma_frequency_eV": 3.31, "resistivity_times_mean_free_path_along_best_axis_1e-16_ohm_m2": 18.3, "resistivity_times_mean_free_path_along_worst_axis_1e-16_ohm_m2": 38.2}, "structure": {"cell": {"a": 4.091, "b": 13.138, "c": 7.509}, "sites": [["La", "4d", 0, 0.2053, 0], ["Sc", "2a", 0, 0, 0.3961], ["Rh", "2a", 0, 0, 0.7767], ["Pd", "4e", 0.5, 0.1566, 0.2955], ["Sn", "2b", 0.5, 0, 0.0448], ["Sn", "4e", 0.5, 0.1212, 0.6611]], "relaxed_in": "r²SCAN", "starting_structure": "a calculated one from the Open Quantum Materials Database"}, "ground_state": {"method": "r²SCAN", "program": "dft", "energy_above_hull_meV_per_atom": 48, "magnetic_order": "none"}, "notes_on_the_results": {"notes": ["The plasma frequency is 3.31 eV along a, 2.63 along c and 2.34 along b, with a root mean square of 2.79. On their own k-mesh, these sums have 0.42 states per eV and atom at the Fermi level.", "The resistivity times λ is 18.3 × 10⁻¹⁶ Ω m² along a, 30.0 along c and 38.2 along b, with a harmonic mean of 26.3."]}, "run_times": {"this_property": ["r²SCAN single point with band energies (9 atoms, 224 k-points, bands at 70 k-points): 31 s on 4 vCPUs (AMD EPYC).", "r²SCAN single point with band energies, 2 runs (9 atoms, 224 k-points): 22 s (bands at 175 k-points) and 30 s (bands at 320 k-points) on 16 vCPUs (AMD EPYC).", "BoltzTraP2, band interpolation and Boltzmann transport, 2 runs (9 atoms, 6 bands): 3 s (70 irreducible k-points) and 3 s (175 irreducible k-points) on 4 vCPUs (AMD EPYC).", "Together these used 16 vCPU-minutes."]}}